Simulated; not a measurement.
{"formula": "TlMgTeI", "space_group": "P3m1", "property": "refractive index and optical absorption", "method": {"name": "r²SCAN+rVV10 by independent particles, moved to HSE06's gap, without excitons, local fields, phonons or spin–orbit coupling", "program": "dft", "known_error": "In our tests on 54 crystals with direct gaps over 1.2 eV, it missed the refractive index measured below the gap by 3% on average, while Abbe numbers were about a quarter too high, and absorption near the edge was often only half the measured."}, "notes": ["If p, d or f levels of Tl, Te and I form a band edge, spin–orbit coupling mixes them, which can shrink the spread between polarisations.", "The onsets share the error of HSE06's gap. In our tests on ten halides of Tl or Pb, HSE06 without spin–orbit coupling missed the measured gap by 0.3 eV on average, either way.", "In our tests on five halides of Tl or Pb, HSE06's gap with the coupling was 0.4 to 1.0 eV narrower than the measured one.", "The remaining notes are on the crystal's structure and ground state.", "Without spin–orbit coupling, the gap in r²SCAN+rVV10 of a halide of Tl or Pb is typically about 10% too narrow.", "With spin–orbit coupling a gap in r²SCAN+rVV10 is usually too narrow, so it needn't be nearer the real one than the gap without."], "caution": "Some of these results are doubtful; see the notes after them.", "values": {"refractive_index_at_long_wavelengths": 2.43, "electronic_permittivity": 5.89, "refractive_index_at_589_nm": 2.64, "refractive_index_at_589_nm_by_polarisation": {"across c": 2.6, "along c": 2.72}, "birefringence_at_long_wavelengths": 0.091, "birefringence_at_589_nm": 0.113, "abbe_number": null, "onset_of_direct_absorption_at_1_per_μm_eV": 3.06, "onset_above_band_gap_eV": 0.61, "onset_of_direct_absorption_at_10_per_μm_eV": 3.28, "direct_absorption_at_589_nm_per_μm": 0, "efficiency_of_an_ideal_solar_cell_0.5_μm_thick_by_direct_absorption_percent": 4.1}, "structure": {"cell": {"a": 4.543, "c": 8.291}, "sites": [["Tl", "1a", 0, 0, 0], ["Mg", "1b", "1/3", "2/3", 0.4072], ["Te", "1c", "2/3", "1/3", 0.2857], ["I", "1b", "1/3", "2/3", 0.7385]], "relaxed_in": "r²SCAN+rVV10", "starting_structure": "a calculated one from the Alexandria database"}, "ground_state": {"method": "r²SCAN+rVV10", "program": "dft", "energy_above_hull_meV_per_atom": 55, "magnetic_order": "none"}, "notes_on_the_results": {"notes": ["Every transition is moved up by 0.17 eV, which makes the least direct gap 2.78 eV, as in HSE06. The band gap in HSE06 is 2.44 eV, and without phonons nothing is absorbed between the two.", "The transition across r²SCAN+rVV10's least direct gap, at A, is allowed: its Kane energy 2|p|²/m is 1.96 eV, as a mean over polarisations (0.00 across c and 5.9 along c).", "Some polarisation reaches 1 per μm at 2.85 eV, and at 3.08 eV all of them do, a spread of 0.23 eV. By axis, it is first reached at 3.08 eV across c and 2.85 eV along c.", "Up to 10 eV, the mean ε₂, smoothed by 0.1 eV, has a peak of 13 at 4.9 eV.", "The mean index rises by 0.2014 from 656 to 486 nm, for an Abbe number of 8.2, which doesn't count, since with phonons the crystal would absorb some of that light across its indirect gap.", "Sunlight (AM1.5G) offers 6.9 mA/cm² above the band gap of 2.44 eV, of which a film 500 nm thick on a mirror, with no reflection at its front, absorbs 2.1 by direct transitions. With only the radiative loss of a perfect absorber with that gap, a film's efficiency would be 4.1%. With so indirect a gap a real film also absorbs with a phonon's help, as silicon does, and could be far more efficient.", "Spin–orbit coupling, which is left out, narrows the least direct gap by 0.25 eV, and may move the onsets by as much. A solar cell's efficiency could be far from this one."]}, "run_times": {"this_property": ["HSE06 single point with band energies (4 atoms, 75 k-points, bands at 5 k-points): 38 s on 16 vCPUs (Intel Xeon).", "r²SCAN+rVV10 single point with independent-particle optics (4 atoms, 144 k-points, 54 bands, k·p interpolation between the k-points): 40 s on 4 vCPUs (Intel Xeon).", "r²SCAN+rVV10 single point with independent-particle optics (4 atoms, 144 k-points, 1 k-point for the optics, 11 empty bands): 26 s on 4 vCPUs (Intel Xeon).", "Together these used 15 vCPU-minutes."]}}